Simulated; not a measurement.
{"series": "Core levels after adsorption of H2Se on Ru(0001)", "what_changes": "how the surface is ended", "about": "These values are gathered from the members' own records, and the series may have further members that aren't given here. A pair of members is compared in the methods that have both. The methods disagree on it if two put it in opposite orders, each by more than any stated margin, and it's otherwise too close to tell if one is within that margin. Signs are counted likewise. A percentage is null where the mean size is within the margin. Agreement between methods doesn't show that they're right.", "quantities": [{"quantity": "Se 3d5/2 binding energy from the Fermi level, in eV", "methods_and_checks": ["Plane-wave PAW DFT in VASP 6.6.1, as the difference of total energies with and without a core hole, corrected on a surface for the hole's periodic images. Each functional takes the same structure, which r²SCAN+rVV10 in our DFT code relaxed, mostly from a learned potential's proposal. Each element's binding energies are tied to one measured line, so the functionals' agreement on their size shows little, and it's their changes between members that test them. The runs have a frozen core, and on our test molecules r²SCAN's 2p shifts of Al, Si, P and S were on average 6 to 7% larger than all-electron PySCF's, by up to 0.6 eV, and some metals' were off by as large a share or more. A small shift whose initial- and final-state parts nearly cancel can be off by a larger one. A member with unlike atoms of an element gives the sort that its note names. Unless the quantity names an element, that atom can be of another element from one member to the next, as the one that binds comes first. Outside metals each face has its own zero, its vacuum level, so a change of binding energy between faces includes that of their potentials, and spectra wouldn't show it as it stands. Members can differ in their site and coverage, and their own records have the known errors."], "members": [{"member": "bare Ru(0001)", "note": "3d5/2 of Se in H2Se, bonded to 2 H, and to Ru of the surface; its sort is unchecked against measurements", "r²SCAN": 56.1, "RPBE": 55.88, "PBEsol": 55.74}, {"member": "Ru(0001), with a quarter layer of O in hcp hollows (2×2)", "note": "3d5/2 of Se in H2Se, bonded to 2 H, and to Ru of the surface; its sort is unchecked against measurements", "r²SCAN": 56.01, "RPBE": 55.84, "PBEsol": 55.7}], "agreement": {"margin": 0.1, "all methods": {"on_each_member's_sign": {"agree": 2, "disagree": 0}, "on_each_pair's_order": {"agree": 0, "disagree": 0, "too_close_to_tell": 1}}, "RPBE against r²SCAN": {"on_each_member's_sign": {"agree": 2, "disagree": 0}, "on_each_pair's_order": {"agree": 0, "disagree": 0, "too_close_to_tell": 1}, "mean_difference": -0.195, "mean_absolute_difference_as_percent_of_the_mean_size": 0.3, "mean_absolute_difference_in_changes_between_members_as_percent_of_their_mean_size": null}, "PBEsol against r²SCAN": {"on_each_member's_sign": {"agree": 2, "disagree": 0}, "on_each_pair's_order": {"agree": 0, "disagree": 0, "too_close_to_tell": 1}, "mean_difference": -0.335, "mean_absolute_difference_as_percent_of_the_mean_size": 0.6, "mean_absolute_difference_in_changes_between_members_as_percent_of_their_mean_size": null}}}, {"quantity": "shift from free H2Se's Se bonded to 2 H, in eV", "methods_and_checks": ["Plane-wave PAW DFT in VASP 6.6.1, as the difference of total energies with and without a core hole, corrected on a surface for the hole's periodic images. Each functional takes the same structure, which r²SCAN+rVV10 in our DFT code relaxed, mostly from a learned potential's proposal. Each element's binding energies are tied to one measured line, so the functionals' agreement on their size shows little, and it's their changes between members that test them. The runs have a frozen core, and on our test molecules r²SCAN's 2p shifts of Al, Si, P and S were on average 6 to 7% larger than all-electron PySCF's, by up to 0.6 eV, and some metals' were off by as large a share or more. A small shift whose initial- and final-state parts nearly cancel can be off by a larger one. A member with unlike atoms of an element gives the sort that its note names. Unless the quantity names an element, that atom can be of another element from one member to the next, as the one that binds comes first. Outside metals each face has its own zero, its vacuum level, so a change of binding energy between faces includes that of their potentials, and spectra wouldn't show it as it stands. Members can differ in their site and coverage, and their own records have the known errors."], "members": [{"member": "bare Ru(0001)", "note": "3d5/2 of Se in H2Se, bonded to 2 H, and to Ru of the surface; counted from free H2Se's Se bonded to 2 H; its sort is unchecked against measurements", "r²SCAN": -1.32, "RPBE": -1.53, "PBEsol": -1.3}, {"member": "Ru(0001), with a quarter layer of O in hcp hollows (2×2)", "note": "3d5/2 of Se in H2Se, bonded to 2 H, and to Ru of the surface; counted from free H2Se's Se bonded to 2 H; its sort is unchecked against measurements", "r²SCAN": -1.25, "RPBE": -1.42, "PBEsol": -1.21}], "agreement": {"margin": 0.1, "all methods": {"on_each_member's_sign": {"agree": 2, "disagree": 0}, "on_each_pair's_order": {"agree": 0, "disagree": 0, "too_close_to_tell": 1}}, "RPBE against r²SCAN": {"on_each_member's_sign": {"agree": 2, "disagree": 0}, "on_each_pair's_order": {"agree": 0, "disagree": 0, "too_close_to_tell": 1}, "mean_difference": -0.19, "mean_absolute_difference_as_percent_of_the_mean_size": 14.8, "mean_absolute_difference_in_changes_between_members_as_percent_of_their_mean_size": null}, "PBEsol against r²SCAN": {"on_each_member's_sign": {"agree": 2, "disagree": 0}, "on_each_pair's_order": {"agree": 0, "disagree": 0, "too_close_to_tell": 1}, "mean_difference": 0.03, "mean_absolute_difference_as_percent_of_the_mean_size": 2.3, "mean_absolute_difference_in_changes_between_members_as_percent_of_their_mean_size": null}}}, {"quantity": "shift from the substrate's own line, of a surface atom that the species has changed, in eV", "methods_and_checks": ["Plane-wave PAW DFT in VASP 6.6.1, as the difference of total energies with and without a core hole, corrected on a surface for the hole's periodic images. Each functional takes the same structure, which r²SCAN+rVV10 in our DFT code relaxed, mostly from a learned potential's proposal. Each element's binding energies are tied to one measured line, so the functionals' agreement on their size shows little, and it's their changes between members that test them. The runs have a frozen core, and on our test molecules r²SCAN's 2p shifts of Al, Si, P and S were on average 6 to 7% larger than all-electron PySCF's, by up to 0.6 eV, and some metals' were off by as large a share or more. A small shift whose initial- and final-state parts nearly cancel can be off by a larger one. A member with unlike atoms of an element gives the sort that its note names. Unless the quantity names an element, that atom can be of another element from one member to the next, as the one that binds comes first. Outside metals each face has its own zero, its vacuum level, so a change of binding energy between faces includes that of their potentials, and spectra wouldn't show it as it stands. Members can differ in their site and coverage, and their own records have the known errors."], "members": [{"member": "bare Ru(0001)", "note": "3d5/2 of surface Ru bonded to 9 Ru, and to Se of the species; its sort is unchecked against measurements", "r²SCAN": -0.28, "RPBE": -0.27, "PBEsol": -0.25}, {"member": "Ru(0001), with a quarter layer of O in hcp hollows (2×2)", "note": "3d5/2 of surface Ru bonded to 9 Ru, and to Se of the species; its sort is unchecked against measurements", "r²SCAN": -0.37, "RPBE": -0.34, "PBEsol": -0.32}], "agreement": {"margin": 0.1, "all methods": {"on_each_member's_sign": {"agree": 2, "disagree": 0}, "on_each_pair's_order": {"agree": 0, "disagree": 0, "too_close_to_tell": 1}}, "RPBE against r²SCAN": {"on_each_member's_sign": {"agree": 2, "disagree": 0}, "on_each_pair's_order": {"agree": 0, "disagree": 0, "too_close_to_tell": 1}, "mean_difference": 0.02, "mean_absolute_difference_as_percent_of_the_mean_size": 6.2, "mean_absolute_difference_in_changes_between_members_as_percent_of_their_mean_size": null}, "PBEsol against r²SCAN": {"on_each_member's_sign": {"agree": 2, "disagree": 0}, "on_each_pair's_order": {"agree": 0, "disagree": 0, "too_close_to_tell": 1}, "mean_difference": 0.04, "mean_absolute_difference_as_percent_of_the_mean_size": 12.3, "mean_absolute_difference_in_changes_between_members_as_percent_of_their_mean_size": null}}}]}